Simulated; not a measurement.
{"material": "amorphous Al₀.₉Ga₀.₁O₁.₅ on 4H-SiC", "family": "amorphous insulators on GaN and silicon carbide", "design": {"channel": "4H-SiC", "host": "Al", "guest": "Ga", "share": 0.1, "nitrogen": 0}, "what": "one cell of amorphous Al₀.₉Ga₀.₁O₁.₅", "formula": "Al45Ga5O75", "method": "Quenched from the melt with the learned potential PET-MAD, which also gave the vibrations, and relaxed with its cell in r²SCAN (our DFT code). The gap with vibrations is from one snapshot, so its difference from the gap at rest is noisy. A gap is at Γ. It passes over one filled level for every 20 anions, and up to as many empty ones that are spread over fewer than ten atoms. Our DFT code is version 0.2.0, and VASP is version 6.6.1, in our patched build r10. PET-MAD gives forces in two ways, as the gradient of its energy and by a quicker direct prediction, which needn't agree with it. This cell was quenched with the gradient, and the glasses in the method's own check against measurements with the direct forces. The optical permittivity is from r²SCAN in VASP.", "check_against_measurements": {"summary": "Barriers for holes were compared with 18 photoemission values from three groups, mostly of simple oxides on GaN. A change of insulator within one group's values was 0.63 eV off, against 1.03 eV for predicting no change, but among the metal oxides alone it was hardly better than predicting no change. Barriers for electrons failed the same check (1.6 eV off, no better than no change), and oxynitrides, the interface's own dipole and the other properties are unchecked.", "properties": {"barrier for holes": {"bar": "missed, with an error in a change of 0.63 eV, where 0.5 was allowed and predicting no change gives 1.03", "least_change_taken_as_resolved": "0.65 eV"}}, "failed": {"barrier for electrons": "an error in a change of 1.63 eV, against a bar of 0.50 and 1.60 for predicting no change"}}, "known_limit": "Against 12 measured cases on GaN and SiC, ten of this method's conduction edges were within about 0.8 eV, as often high as low. MgO's was about 3 eV too low, and that of an oxide of Al and Ti 1.5 eV too high. So a change in the barrier for electrons between insulators was no better than predicting none.", "caveats": ["By our own rule, a cell is partly crystallised if its cations' strongest Bragg peak is over half a perfect crystal's. Glassy ones have 0.15 to 0.4 of it, and some lie between.", "The hybrid's gaps of these glasses can miss those of real films by about 2 eV either way. Silica's is 9.9 eV against a measured 8.9 (Afanas'ev and Stesmans, 2000), and MgO's barriers on GaN are 2.3 eV for holes and 0.1 for electrons, against a measured 1.2 and 2.8 (Supardan and colleagues, 2019)."], "quench_ps": 13.8, "partly_crystallised": false, "density_g_cm3": 3.17, "optical_permittivity_zz": 2.741, "gap_ev": {"r2scan": 4.174, "hse06": 5.305, "dielectric_dependent_pbe0": 7.221, "dielectric_dependent_pbe0_with_vibrations": 6.944}, "cations": {"Al": {"anions_around": 4.489, "median_bond_angstrom": 1.808}, "Ga": {"anions_around": 4.8, "median_bond_angstrom": 1.913}}, "largest_force_left_ev_angstrom": 0.04, "structure_from_learned_potential": {"lattice_angstrom": [[11.288, 0.0, 0.0], [0.0, 11.288, 0.0], [0.0, 0.0, 11.288]], "sites_fractional": [["Al", 0.6379, 0.4611, 0.3362], ["O", 0.5374, 0.403, 0.6868], ["O", 0.4922, 0.9665, 0.4927], ["O", 0.9066, 0.0298, 0.2432], ["Al", 0.2541, 0.9203, 0.2352], ["Al", 0.021, 0.8038, 0.646], ["O", 0.154, 0.0934, 0.8381], ["Al", 0.4985, 0.1196, 0.8416], ["Al", 0.9313, 0.3451, 0.8893], ["Al", 0.0779, 0.3121, 0.6681], ["Al", 0.0384, 0.1082, 0.2867], ["O", 0.765, 0.3244, 0.6166], ["O", 0.978, 0.4032, 0.7475], ["O", 0.7378, 0.5565, 0.717], ["O", 0.6527, 0.9238, 0.6435], ["Al", 0.1494, 0.7349, 0.8792], ["Al", 0.3173, 0.9319, 0.7472], ["O", 0.3964, 0.4514, 0.0924], ["Al", 0.1336, 0.6968, 0.3875], ["Al", 0.6002, 0.6761, 0.4046], ["O", 0.6239, 0.2112, 0.8079], ["Al", 0.8995, 0.5311, 0.4048], ["O", 0.3534, 0.1739, 0.4351], ["O", 0.2824, 0.9055, 0.3943], ["O", 0.983, 0.8131, 0.1994], ["O", 0.789, 0.432, 0.345], ["O", 0.2166, 0.3223, 0.2913], ["Ga", 0.8952, 0.3107, 0.2981], ["O", 0.4311, 0.696, 0.4437], ["O", 0.1388, 0.5114, 0.1232], ["Ga", 0.2801, 0.4256, 0.6615], ["O", 0.0567, 0.6988, 0.0045], ["O", 0.003, 0.0036, 0.0075], ["Al", 0.8741, 0.7286, 0.2815], ["O", 0.2129, 0.8802, 0.8567], ["O", 0.5977, 0.2888, 0.0837], ["O", 0.2148, 0.5651, 0.4096], ["O", 0.7647, 0.8163, 0.2092], ["O", 0.7723, 0.1881, 0.0049], ["Al", 0.4343, 0.0539, 0.0955], ["Al", 0.9619, 0.0796, 0.5278], ["O", 0.9868, 0.6572, 0.3671], ["O", 0.621, 0.5956, 0.2553], ["Al", 0.1703, 0.9355, 0.5018], ["Al", 0.6773, 0.3026, 0.9401], ["Al", 0.5671, 0.7905, 0.7155], ["Ga", 0.8961, 0.9234, 0.1198], ["Al", 0.4683, 0.3829, 0.8304], ["Al", 0.3474, 0.5768, 0.4905], ["Al", 0.6903, 0.68, 0.1291], ["O", 0.7746, 0.6853, 0.4147], ["O", 0.2993, 0.085, 0.9981], ["O", 0.1454, 0.3915, 0.5548], ["O", 0.0059, 0.4253, 0.3575], ["O", 0.8611, 0.7908, 0.6495], ["O", 0.7221, 0.6279, 0.988], ["Al", 0.3737, 0.6373, 0.7853], ["O", 0.1139, 0.7874, 0.5161], ["O", 0.5818, 0.4314, 0.9163], ["Al", 0.4674, 0.3353, 0.1587], ["Al", 0.1683, 0.9941, 0.9695], ["O", 0.5977, 0.5227, 0.4778], ["O", 0.5344, 0.6263, 0.7725], ["O", 0.521, 0.3551, 0.3163], ["O", 0.4079, 0.2447, 0.8708], ["Al", 0.7783, 0.9005, 0.7345], ["Al", 0.0157, 0.0811, 0.761], ["O", 0.6685, 0.8349, 0.834], ["Al", 0.6536, 0.9813, 0.4994], ["Al", 0.6237, 0.905, 0.2247], ["O", 0.1885, 0.0727, 0.2443], ["O", 0.4092, 0.802, 0.7407], ["O", 0.5341, 0.2027, 0.5572], ["O", 0.8861, 0.545, 0.5599], ["Al", 0.5921, 0.5475, 0.6393], ["O", 0.4276, 0.0508, 0.7251], ["Al", 0.6865, 0.5397, 0.8734], ["O", 0.2134, 0.2962, 0.7456], ["Al", 0.6301, 0.2755, 0.6605], ["Al", 0.1019, 0.3521, 0.1173], ["O", 0.0089, 0.1802, 0.6367], ["Ga", 0.2702, 0.4926, 0.0056], ["Ga", 0.9798, 0.5648, 0.0761], ["O", 0.0687, 0.0233, 0.4259], ["O", 0.3131, 0.5921, 0.6425], ["Al", 0.8432, 0.4418, 0.6733], ["O", 0.072, 0.7123, 0.7529], ["Al", 0.4055, 0.0763, 0.5623], ["Al", 0.6858, 0.1709, 0.1358], ["O", 0.0327, 0.9626, 0.6412], ["Al", 0.1555, 0.417, 0.3992], ["O", 0.3739, 0.4178, 0.5114], ["Al", 0.4537, 0.2967, 0.4515], ["O", 0.8706, 0.0084, 0.7945], ["O", 0.5982, 0.0448, 0.1458], ["O", 0.0135, 0.2449, 0.1933], ["O", 0.9714, 0.4092, 0.0243], ["Al", 0.6354, 0.9019, 0.9749], ["O", 0.8592, 0.6079, 0.1761], ["O", 0.6289, 0.7054, 0.5876], ["Al", 0.7892, 0.6726, 0.5766], ["O", 0.3457, 0.4723, 0.8207], ["O", 0.7863, 0.3993, 0.8734], ["O", 0.4017, 0.1938, 0.1806], ["O", 0.5191, 0.011, 0.949], ["Al", 0.2502, 0.2134, 0.8928], ["O", 0.2704, 0.9892, 0.6064], ["O", 0.2748, 0.6465, 0.9157], ["O", 0.1929, 0.8924, 0.0887], ["Al", 0.4297, 0.8548, 0.3983], ["O", 0.9554, 0.1953, 0.8692], ["O", 0.7575, 0.2138, 0.2649], ["Al", 0.8713, 0.0781, 0.9418], ["O", 0.4045, 0.945, 0.2076], ["O", 0.9362, 0.1849, 0.4003], ["O", 0.5675, 0.8139, 0.3384], ["O", 0.6784, 0.0001, 0.3472], ["Al", 0.1131, 0.7697, 0.132], ["O", 0.8085, 0.0416, 0.5109], ["Al", 0.806, 0.089, 0.3512], ["Al", 0.2888, 0.1842, 0.2886], ["O", 0.7807, 0.9581, 0.0079], ["O", 0.5917, 0.8081, 0.0901], ["O", 0.1989, 0.7569, 0.2595], ["O", 0.1982, 0.3256, 0.9945]]}, "structure_after_r2scan": {"lattice_angstrom": [[11.534, -0.038, 0.173], [-0.038, 11.399, 0.073], [0.173, 0.073, 11.012]], "sites_fractional": [["Al", 0.6376, 0.4621, 0.3339], ["O", 0.5415, 0.4006, 0.6823], ["O", 0.4944, 0.981, 0.4729], ["O", 0.9173, 0.0306, 0.2359], ["Al", 0.2443, 0.9268, 0.2437], ["Al", 0.0174, 0.8059, 0.6562], ["O", 0.1565, 0.1005, 0.8414], ["Al", 0.4956, 0.1206, 0.8407], ["Al", 0.9339, 0.3436, 0.8949], ["Al", 0.0743, 0.3129, 0.6689], ["Al", 0.0408, 0.1096, 0.2887], ["O", 0.7655, 0.3189, 0.6132], ["O", 0.9667, 0.4007, 0.7422], ["O", 0.7361, 0.539, 0.7286], ["O", 0.6461, 0.9153, 0.6325], ["Al", 0.1532, 0.7344, 0.8813], ["Al", 0.3253, 0.9307, 0.7448], ["O", 0.4038, 0.4492, 0.0902], ["Al", 0.126, 0.7019, 0.4001], ["Al", 0.5944, 0.6775, 0.4042], ["O", 0.6235, 0.2075, 0.807], ["Al", 0.8972, 0.5342, 0.3762], ["O", 0.3495, 0.1863, 0.441], ["O", 0.2801, 0.911, 0.4021], ["O", 0.976, 0.8172, 0.1972], ["O", 0.7851, 0.4261, 0.3369], ["O", 0.2118, 0.3262, 0.287], ["Ga", 0.8935, 0.3072, 0.2973], ["O", 0.4305, 0.6998, 0.4418], ["O", 0.1549, 0.5056, 0.1298], ["Ga", 0.2723, 0.4317, 0.6649], ["O", 0.0677, 0.6962, 0.0153], ["O", 0.9979, 0.9956, 0.9838], ["Al", 0.8722, 0.7288, 0.2755], ["O", 0.2166, 0.88, 0.8556], ["O", 0.5963, 0.2818, 0.089], ["O", 0.2094, 0.5713, 0.4094], ["O", 0.7621, 0.7978, 0.1905], ["O", 0.7628, 0.1773, 0.0073], ["Al", 0.4346, 0.0508, 0.1012], ["Al", 0.9585, 0.0799, 0.5351], ["O", 0.9806, 0.6719, 0.3832], ["O", 0.6147, 0.5956, 0.2521], ["Al", 0.1686, 0.9409, 0.5137], ["Al", 0.6745, 0.2923, 0.9421], ["Al", 0.5676, 0.783, 0.7115], ["Ga", 0.901, 0.9258, 0.1089], ["Al", 0.4712, 0.3856, 0.8283], ["Al", 0.3406, 0.5847, 0.4896], ["Al", 0.6664, 0.6854, 0.1244], ["O", 0.7677, 0.6904, 0.3986], ["O", 0.3069, 0.08, 0.9942], ["O", 0.1432, 0.3921, 0.5522], ["O", 0.0047, 0.4262, 0.3513], ["O", 0.8617, 0.7945, 0.6405], ["O", 0.7211, 0.621, 0.9971], ["Al", 0.3713, 0.6389, 0.7796], ["O", 0.1177, 0.7913, 0.5299], ["O", 0.5861, 0.4233, 0.9135], ["Al", 0.4681, 0.3333, 0.1603], ["Al", 0.173, 0.9956, 0.9644], ["O", 0.5983, 0.5241, 0.4767], ["O", 0.5245, 0.6261, 0.7594], ["O", 0.5204, 0.3579, 0.3172], ["O", 0.4073, 0.2464, 0.8598], ["Al", 0.7728, 0.9044, 0.7204], ["Al", 0.0187, 0.0805, 0.7705], ["O", 0.6672, 0.8344, 0.8286], ["Al", 0.6509, 0.9766, 0.4888], ["Al", 0.6383, 0.9003, 0.2193], ["O", 0.1901, 0.0807, 0.2507], ["O", 0.4117, 0.8027, 0.736], ["O", 0.5304, 0.2076, 0.5556], ["O", 0.8703, 0.5438, 0.5424], ["Al", 0.6007, 0.5446, 0.6419], ["O", 0.4346, 0.0469, 0.7227], ["Al", 0.7039, 0.5205, 0.8888], ["O", 0.2028, 0.3073, 0.7536], ["Al", 0.6299, 0.274, 0.6564], ["Al", 0.1171, 0.348, 0.1287], ["O", 0.0146, 0.1779, 0.6397], ["Ga", 0.2793, 0.489, 0.0047], ["Ga", 0.0043, 0.5566, 0.0862], ["O", 0.0643, 0.0194, 0.4315], ["O", 0.2956, 0.5976, 0.6446], ["Al", 0.8403, 0.44, 0.6596], ["O", 0.0595, 0.7148, 0.768], ["Al", 0.4083, 0.081, 0.5585], ["Al", 0.6795, 0.1651, 0.1451], ["O", 0.0366, 0.9624, 0.6542], ["Al", 0.15, 0.425, 0.3953], ["O", 0.3708, 0.4276, 0.5147], ["Al", 0.4509, 0.3065, 0.4583], ["O", 0.8568, 0.015, 0.7845], ["O", 0.5892, 0.0425, 0.1627], ["O", 0.0162, 0.2438, 0.1936], ["O", 0.9938, 0.4094, 0.0209], ["Al", 0.6344, 0.9049, 0.9674], ["O", 0.8928, 0.5884, 0.2018], ["O", 0.6416, 0.7004, 0.5862], ["Al", 0.7962, 0.681, 0.5559], ["O", 0.3498, 0.4725, 0.8222], ["O", 0.7914, 0.3905, 0.9045], ["O", 0.4002, 0.1927, 0.1832], ["O", 0.5247, 0.0166, 0.953], ["Al", 0.2537, 0.2155, 0.8932], ["O", 0.2731, 0.9974, 0.6101], ["O", 0.2754, 0.6469, 0.9133], ["O", 0.1817, 0.9054, 0.0958], ["Al", 0.4274, 0.8678, 0.3778], ["O", 0.952, 0.1941, 0.8727], ["O", 0.7599, 0.2043, 0.2694], ["Al", 0.8595, 0.0772, 0.9349], ["O", 0.3943, 0.9382, 0.2122], ["O", 0.9378, 0.1827, 0.4023], ["O", 0.5674, 0.8166, 0.3342], ["O", 0.7065, 0.9788, 0.3399], ["Al", 0.1093, 0.7785, 0.1386], ["O", 0.8075, 0.0406, 0.5158], ["Al", 0.8174, 0.0825, 0.3508], ["Al", 0.2867, 0.1913, 0.2939], ["O", 0.7751, 0.9569, 0.0113], ["O", 0.5832, 0.8137, 0.0856], ["O", 0.1881, 0.7679, 0.2686], ["O", 0.2133, 0.3202, 0.0046]]}, "run_times": ["r²SCAN and HSE06 on the channel's crystal in our DFT code (8 atoms): 8 s on 16 vCPUs (Intel Xeon).", "melt and quench of the insulator on the channel with PET-MAD, 10 runs (295 atoms): 742 to 1,776 s each on 16 vCPUs (AMD EPYC, Intel Xeon).", "r²SCAN relaxation of the stack in our DFT code, 10 runs (391 atoms): 136 to 363 s each on 16 vCPUs (AMD EPYC, Intel Xeon).", "melt, quench and vibrations of the glass with PET-MAD, on its energy's gradient, 6 runs (125 atoms): 6,760 to 6,919 s each on 4 vCPUs (AMD EPYC).", "r²SCAN relaxation of the glass in our DFT code, 6 runs (125 atoms): 109 to 301 s each on 16 vCPUs (AMD EPYC).", "levels of the glass in our DFT code, once with HSE06 and twice with dielectric-dependent PBE0, 6 runs (125 atoms): 171 to 451 s each on 16 vCPUs (AMD EPYC, Intel Xeon)."]}